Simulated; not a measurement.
{"formula": "HfCu2Zn3", "space_group": "P6_3/mmc", "property": "Bader charges", "method": {"name": "r²SCAN, with Bader's analysis of the density", "program": "our DFT code", "known_error": "In our tests on over 100 crystals, our DFT code's and VASP's mean charges of an element differed by 0.01 e in the median, and by about 0.3 e at most, in perchlorates, where our DFT code's match a calculation with all the electrons."}, "notes": ["A Bader charge is not an oxidation state: in a salt it's usually smaller, and in an alloy it also counts how the atoms share the space.", "Our own script averages the atoms' charges, and gives any maximum of the density on a bond between two like atoms of a non-metal or metalloid to those atoms.", "Electrons between the atoms, as in an electride, count as an atom's unless the density has a maximum there.", "The values leave out spin–orbit coupling."], "structure": {"cell": {"a": 4.155, "c": 11.578}, "sites": [["Hf", "2b", 0, 0, 0.25], ["Cu", "4f", "1/3", "2/3", 0.1378], ["Zn", "2a", 0, 0, 0], ["Zn", "4f", "1/3", "2/3", 0.5912]], "relaxed_in": "r²SCAN", "starting_structure": "a calculated one from the Alexandria database"}, "values": {"mean_charges_e": {"Hf": 1.61, "Cu": -0.66, "Zn": -0.09}, "mean_basin_volumes_Å3": {"Hf": 14.3, "Cu": 14.9, "Zn": 14.1}}, "ground_state": {"method": "r²SCAN", "program": "our DFT code", "energy_above_hull_meV_per_atom": 44, "magnetic_order": "none"}, "run_times": {"this_property": ["Our DFT code, r²SCAN single point with Bader charges (12 atoms, 720 k-points): 67 s on 4 vCPUs (Intel Xeon)."]}}